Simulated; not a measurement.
{"formula": "Cs2SiAs2", "space_group": "Ibam", "property": "Seebeck coefficient against doping and temperature", "of": {"carriers": "electrons"}, "method": {"name": "Boltzmann equation at a constant relaxation time, on r²SCAN's bands with spin–orbit coupling and without rVV10", "program": "The DFT code and BoltzTraP2 26.3.1", "known_error": "In our only tests with gaps over 1 eV in r²SCAN, on three oxides and TiCoSb, whose gaps reach 2.2 eV, it fell short of all 14 measured coefficients, typically by a third."}, "notes": ["BoltzTraP2 interpolated the bands from 340 k-points that symmetry leaves distinct, and misses further points near the edges by about 1 meV.", "Each mass is that of one parabolic band with as many electrons and the same conductivity or Seebeck coefficient.", "The values without an axis are for grains of all orientations side by side.", "While one sign of carrier conducts, the coefficient depends on how the relaxation time changes with energy, and not on its length. The second set of values has scattering in proportion to the density of states, which in doped crystals missed measurements by more, nearly always falling short, and sometimes had the wrong sign.", "The highest power factor is sought among the dopings of 10¹⁷ to 10²¹ per cm³ that give the coefficient the carriers' own sign, and leave the Fermi level within 0.5 eV of the gap.", "Doping only moves the Fermi level in the static crystal's bands, which is crude at 10²¹ per cm³. Phonon drag and polarons are left out, and whether the crystal can be so doped or so heated isn't calculated.", "The remaining notes are on the crystal's structure and ground state.", "The gap in r²SCAN+rVV10 is typically 20 to 30% too narrow, by our tests."], "caution": "Some of these results are doubtful; see the notes after them.", "values": {"net_doping_per_cm3": [1e+18, 1e+19, 1e+20, 1e+21], "seebeck_coefficient_microvolt_per_K": {"300 K": [-638, -440, -250, -85], "600 K": [-718, -520, -322, -131], "900 K": [-750, -553, -355, -157]}, "seebeck_coefficient_with_scattering_by_density_of_states_microvolt_per_K": {"300 K": [-565, -368, -187, -74], "600 K": [-684, -486, -293, -128], "900 K": [-730, -540, -343, -158]}, "seebeck_coefficient_by_axis_microvolt_per_K": {"a": {"300 K": [-620, -422, -233, -80], "600 K": [-704, -506, -309, -119], "900 K": [-738, -541, -343, -146]}, "b": {"300 K": [-603, -406, -214, -52], "600 K": [-677, -479, -282, -92], "900 K": [-712, -516, -319, -126]}, "c": {"300 K": [-662, -464, -271, -93], "600 K": [-734, -536, -338, -141], "900 K": [-761, -565, -366, -166]}}, "conductivity_over_relaxation_time_1e18_per_ohm_m_s": {"300 K": [0.032, 0.32, 3.1, 28], "600 K": [0.028, 0.28, 2.8, 26], "900 K": [0.026, 0.26, 2.6, 24]}, "conductivity_over_relaxation_time_by_axis_1e18_per_ohm_m_s": {"a": {"300 K": [0.023, 0.23, 2.2, 17], "600 K": [0.018, 0.18, 1.8, 15], "900 K": [0.016, 0.16, 1.6, 14]}, "b": {"300 K": [0.022, 0.22, 2.0, 12], "600 K": [0.014, 0.14, 1.4, 9.9], "900 K": [0.011, 0.11, 1.1, 8.4]}, "c": {"300 K": [0.05, 0.5, 5.1, 54], "600 K": [0.052, 0.52, 5.2, 52], "900 K": [0.051, 0.51, 5.1, 50]}}, "undoped_seebeck_coefficient_microvolt_per_K": {"900 K": -100}, "undoped_seebeck_coefficient_with_scattering_by_density_of_states_microvolt_per_K": {"900 K": 464}, "undoped_seebeck_coefficient_by_axis_microvolt_per_K": {"a": {"900 K": -331}, "b": {"900 K": -40}, "c": {"900 K": -56}}, "undoped_conductivity_over_relaxation_time_1e18_per_ohm_m_s": {"900 K": 0.0017}, "undoped_conductivity_over_relaxation_time_by_axis_1e18_per_ohm_m_s": {"a": {"900 K": 0.00083}, "b": {"900 K": 0.00075}, "c": {"900 K": 0.0034}}, "undoped_carriers_of_each_sign_per_cm3": {"900 K": 3.4e+16}, "fermi_level_above_the_conduction_band_bottom_eV": {"300 K": [-0.12, -0.06, 0.0, 0.11], "600 K": [-0.31, -0.19, -0.06, 0.09], "900 K": [-0.51, -0.33, -0.15, 0.07]}, "conductivity_mass_in_electron_masses": {"300 K": [0.89, 0.89, 0.91, 1.0], "600 K": [1.0, 1.0, 1.0, 1.1], "900 K": [1.1, 1.1, 1.1, 1.2]}, "seebeck_mass_in_electron_masses": {"300 K": [3.1, 3.1, 3.1, 3.0], "600 K": [2.8, 2.8, 2.8, 2.5], "900 K": [2.5, 2.5, 2.4, 2.2]}, "highest_power_factor_over_relaxation_time_1e10_W_per_m_K2_s": {"300 K": 26, "600 K": 48, "900 K": 61}, "doping_at_that_power_factor_per_cm3": {"300 K": 4e+20, "600 K": 6e+20, "900 K": 8e+20}, "seebeck_coefficient_at_that_power_factor_microvolt_per_K": {"300 K": -145, "600 K": -175, "900 K": -180}, "gap_of_these_bands_eV": 1.43}, "structure": {"cell": {"a": 7.54, "b": 14.451, "c": 6.415}, "sites": [["Cs", "8j", 0.163, 0.3531, 0], ["Si", "4a", 0, 0, 0.25], ["As", "8j", 0.1564, 0.0911, 0]], "relaxed_in": "r²SCAN+rVV10", "starting_structure": "a measured one from the Crystallography Open Database"}, "ground_state": {"method": "r²SCAN+rVV10", "program": "dft", "energy_above_hull_meV_per_atom": 0, "magnetic_order": "none"}, "notes_on_the_results": {"notes": ["The bands have a gap of 1.43 eV, against a gap of 1.43 eV without spin–orbit coupling.", "Within 0.3 eV of their bottom, the conduction bands have minima at a point near k = (0.3, 0.02, 0.42) (4 valleys) and at a point near k = (0, 0.02, 0.48) (2 valleys, 0.02 eV higher). Here k is in the reciprocal axes of the conventional cell. Valleys with a barrier of under 15 meV between them count as one.", "The undoped values hang on the gap, and the coefficient above all on the assumption that electrons and holes have the same relaxation time. At 900 K the two sets disagree even in its sign, so the bands alone don't settle it. At 900 K they hold only for a perfect crystal, since a real one's defects can outnumber so few carriers. At 300 and 600 K the gap is too wide for the sums to give them."]}, "run_times": {"this_property": ["r²SCAN single point, 2 runs (10 atoms): 6 s (32 k-points) and 13 s (120 k-points) on 4 vCPUs (AMD EPYC).", "r²SCAN single point with band energies, 2 runs (10 atoms, 32 k-points): 18 s (bands at 38 k-points) and 20 s (bands at 61 k-points) on 4 vCPUs (AMD EPYC).", "r²SCAN+SOC single point with band energies, 3 runs (10 atoms, 32 k-points): from 16 s (bands at 26 k-points) to 71 s (bands at 196 k-points) on 16 vCPUs (AMD EPYC), summing to 2.4 min.", "BoltzTraP2, band interpolation and Boltzmann transport (10 atoms, 9 bands, 340 irreducible k-points): 4 s on 4 vCPUs (AMD EPYC).", "BoltzTraP2, band interpolation and search for valleys (10 atoms, 9 bands, 340 irreducible k-points): 2 s on 4 vCPUs (AMD EPYC).", "Together these used 43 vCPU-minutes."]}}